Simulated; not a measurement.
{"formula": "Y8RhPt5", "space_group": "I-4", "property": "plasma frequency and Fermi velocity", "method": {"name": "r²SCAN", "program": "The DFT code and BoltzTraP2 26.3.1", "known_error": "In our tests on 28 metals, its plasma frequencies missed the measured ones by 13% in the median and were mostly too high, most of all in the magnets Fe and FeSn, at 1.7 and 2.6 times the measured."}, "notes": ["BoltzTraP2 interpolated the bands from 1760 irreducible k-points. The sums over the Fermi surface are at 300 K, without spin–orbit coupling. The plasma frequency is Drude's, unscreened. All electrons are taken to have one mean free path λ, which isn't calculated. Correlations that make electrons heavier are left out."], "structure": {"cell": {"a": 8.678, "c": 8.724}, "sites": [["Y", "8g", 0.0595, 0.3081, 0.9401], ["Y", "8g", 0.0643, 0.1869, 0.3128], ["Rh", "2a", 0, 0, 0], ["Pt", "2c", 0, 0.5, 0.25], ["Pt", "8g", 0.1249, 0.2487, 0.627]], "relaxed_in": "r²SCAN", "starting_structure": "a calculated one from the Alexandria database"}, "values": {"plasma_frequency_eV": 2.78, "rms_fermi_velocity_1e5_m_per_s": 3.78, "resistivity_times_mean_free_path_1e-16_ohm_m2": 28.2, "lowest_plasma_frequency_eV": 2.66, "highest_plasma_frequency_eV": 2.84, "resistivity_times_mean_free_path_along_best_axis_1e-16_ohm_m2": 27.7, "resistivity_times_mean_free_path_along_worst_axis_1e-16_ohm_m2": 29.2}, "ground_state": {"method": "r²SCAN", "program": "dft", "energy_above_hull_meV_per_atom": 37, "magnetic_order": "none"}, "notes_on_the_results": {"notes": ["The plasma frequency is 2.84 eV in the ab plane and 2.66 along c, with a root mean square of 2.78. On their own k-mesh, these sums have 0.49 states per eV and atom at the Fermi level.", "The resistivity times λ is 27.7 × 10⁻¹⁶ Ω m² in the ab plane and 29.2 along c, with a harmonic mean of 28.2."]}, "run_times": {"this_property": ["r²SCAN single point with band energies, 10 runs (14 atoms, 192 k-points): from 13 s (bands at 105 k-points) to 3.3 min (bands at 880 k-points) on 16 vCPUs, summing to 14 min.", "BoltzTraP2, band interpolation and Boltzmann transport, 5 runs (14 atoms, 8 bands): from 3 s (36 irreducible k-points) to 16 s (1,760 irreducible k-points) on 4 vCPUs (Intel Xeon), summing to 30 s.", "Together these used 3.7 vCPU-hours."]}}